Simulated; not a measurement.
{"formula": "CaSc2O4", "space_group": "Fd-3m", "property": "Seebeck coefficient against doping and temperature", "of": {"carriers": "holes"}, "method": {"name": "Boltzmann equation at a constant relaxation time, on HSE06's bands with spin–orbit coupling, as our own script fitted them to its levels and r²SCAN's", "program": "The DFT code and BoltzTraP2 26.3.1", "known_error": "In our only tests with gaps over 1 eV in r²SCAN, on three oxides and TiCoSb, whose gaps reach 2.2 eV, it fell short of all 14 measured coefficients, typically by a third."}, "notes": ["BoltzTraP2 interpolated the bands from 81 k-points that symmetry leaves distinct, and misses further points near the edges by about 3 meV.", "Each mass is that of one parabolic band with as many holes and the same conductivity or Seebeck coefficient.", "While one sign of carrier conducts, the coefficient depends on how the relaxation time changes with energy, and not on its length. The second set of values has scattering in proportion to the density of states, which in doped crystals missed measurements by more, nearly always falling short, and sometimes had the wrong sign.", "Doping only moves the Fermi level in the static crystal's bands, which is crude at 10²¹ per cm³. Phonon drag and polarons are left out, and whether the crystal can be so doped or so heated isn't calculated.", "The remaining notes are on the crystal's structure and ground state.", "The gap in r²SCAN is typically 20 to 30% too narrow, by our tests."], "caution": "Some of these results are doubtful; see the notes after them.", "structure": {"origin_choice": 2, "cell": {"a": 9.068}, "sites": [["Ca", "8a", 0.125, 0.125, 0.125], ["Sc", "16d", 0.5, 0.5, 0.5], ["O", "32e", 0.2662, 0.2662, 0.2662]], "relaxed_in": "r²SCAN", "starting_structure": "a calculated one from the Open Quantum Materials Database"}, "values": {"net_doping_per_cm3": [1e+18, 1e+19, 1e+20, 1e+21], "seebeck_coefficient_microvolt_per_K": {"300 K": [749, 551, 354, 170], "600 K": [823, 625, 427, 230], "900 K": [857, 659, 460, 262]}, "seebeck_coefficient_with_scattering_by_density_of_states_microvolt_per_K": {"300 K": [682, 484, 289, 110], "600 K": [774, 576, 378, 186], "900 K": [825, 627, 429, 233]}, "conductivity_over_relaxation_time_1e18_per_ohm_m_s": {"300 K": [0.016, 0.16, 1.5, 15], "600 K": [0.011, 0.11, 1.1, 10], "900 K": [0.0084, 0.084, 0.83, 8.0]}, "fermi_level_below_the_valence_band_top_eV": {"300 K": [-0.16, -0.1, -0.04, 0.03], "600 K": [-0.39, -0.27, -0.15, -0.02], "900 K": [-0.63, -0.45, -0.27, -0.09]}, "conductivity_mass_in_electron_masses": {"300 K": [1.8, 1.8, 1.8, 1.9], "600 K": [2.5, 2.5, 2.5, 2.7], "900 K": [3.4, 3.4, 3.4, 3.5]}, "seebeck_mass_in_electron_masses": {"300 K": [7.2, 7.2, 7.3, 7.3], "600 K": [6.4, 6.4, 6.4, 6.2], "900 K": [5.6, 5.6, 5.5, 5.4]}, "highest_power_factor_over_relaxation_time_1e10_W_per_m_K2_s": {"300 K": 42, "600 K": 55, "900 K": 55}, "doping_at_that_power_factor_per_cm3": {"300 K": 1e+21, "600 K": 1e+21, "900 K": 1e+21}, "seebeck_coefficient_at_that_power_factor_microvolt_per_K": {"300 K": 170, "600 K": 230, "900 K": 262}, "gap_of_these_bands_eV": 5.57}, "ground_state": {"method": "r²SCAN", "program": "dft", "energy_above_hull_meV_per_atom": 25, "magnetic_order": "none"}, "notes_on_the_results": {"notes": ["The bands are r²SCAN's, corrected by a fit to HSE06's own levels at 34 k-points. Near the edges the fit misses a point that is left out of it by about 2 meV, on average.", "The bands have a gap of 5.57 eV, against a gap of 4.31 eV in r²SCAN with spin–orbit coupling.", "Within 0.3 eV of their top, the valence bands have maxima at X (3 valleys, shared by 2 bands), at L (4 valleys, 0.13 eV lower), at Γ (one valley, 0.22 eV lower) and at Γ (one valley, 0.26 eV lower). Valleys with a barrier of under 15 meV between them count as one.", "The highest power factor is sought among the dopings of 10¹⁷ to 10²¹ per cm³ that give the coefficient the carriers' own sign, and leave the Fermi level within 0.5 eV of the gap. At 300, 600 and 900 K it is still rising at one of those limits.", "The remaining notes are on the crystal's structure and ground state.", "The crystal lies 25 meV per atom above another structure of this formula, a measured one (COD 1528585) in space group Pnma."]}, "run_times": {"this_property": ["r²SCAN+SOC single point with band energies, 4 runs (14 atoms, 4×4×4 k-mesh): from 6 s (bands at 16 k-points) to 20 s (bands at 79 k-points) on 16 vCPUs, summing to 40 s.", "r²SCAN+SOC single point with band energies (14 atoms, 4×4×4 k-mesh, bands at 4 k-points): 12 s on 4 vCPUs (AMD EPYC).", "Gaussian-process model of a hybrid's correction to the bands, 3 runs: 1 to 2 s each on 4 vCPUs (AMD EPYC), summing to 4 s.", "HSE06+SOC single point with band energies, 2 runs (14 atoms, 3×3×3 k-mesh, light settings): 74 s (bands at 12 k-points) and 1.7 min (bands at 18 k-points) on 16 vCPUs (AMD EPYC).", "BoltzTraP2, band interpolation and Boltzmann transport (14 atoms, 13 bands, 81 irreducible k-points): 7 s on 4 vCPUs (AMD EPYC).", "BoltzTraP2, band interpolation and search for valleys (14 atoms, 13 bands, 81 irreducible k-points): 3 s on 4 vCPUs (AMD EPYC).", "Together these used 60 vCPU-minutes."]}}